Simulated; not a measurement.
{"material": "amorphous SiO₂/largely crystalline HfO₂ with an oxide layer of 50% Tc and 50% Y, at 3.6×10¹⁴ cations/cm²", "family": "thinner and thicker dipole layers between amorphous silica and largely crystalline hafnia", "design": {"dopant": "Tc", "codopant": "Y", "share": 50, "cations": 4}, "added_cations_1e14_per_cm2": {"Tc": 1.81, "Y": 1.81}, "method": "Learned potentials made this structure. NEP89 quenched the two films, and PET-MAD relaxed them, and then, with every mass set to 25 u, melted the middle of the stack at 5000 K, held it at 3200 K for 4.5 ps, cooled it to 1400 K in 9 ps and then to 100 K, and relaxed it. r²SCAN at 500 eV (PAW, Γ point, dipole correction) then relaxed it for up to 12 steps, towards 0.12 eV/Å. Atoms tagged 0 stayed where the potentials put them, and those tagged 2 moved as one body. The undoped stacks' and crystalline oxides' values were calculated beforehand in the DFT code, with the same PAW files. A threshold shift is the vacuum step of a blank, which is the same stack with a layer of HfO₂, less this stack's. In trials with Tc alone, at eight cations a cell, no chain of bonds joined the silica to the hafnia in 8 of 11 cells. The shift of such a cell is that of two separate faces with the oxide between them, and not of a bonded gate stack. The blank's layer has as many cations as this one. What HSE06 adds to the blank is taken from a blank with eight. No cell was tested for whether bonds still join the silica to the hafnia.", "check_against_measurements": "At this dose the method failed its check. With La, Al and Y, mean shifts from the blank were 0.165 V off, where predicting no shift gives 0.166, though the three came out in the measured order. From the stack with no layer, which wasn't the check's zero, they were 0.05 V off. The measured values were interpolated or scaled from other doses, and the other elements and quantities are unchecked at this one. No measured shift was compared for Tc. Measured with Y alone, in other stacks: −0.14 V for 0.1 nm of its oxide, and −0.22 V for 0.7 nm (Zheng et al., IEEE Transactions on Electron Devices, 2022).", "limits": "There is no silicon channel, gate metal or fixed charge, and the layer was put at the interface by hand. The potentials have no explicit long-range electrostatics. PET-MAD's energies favour large dipoles more than r²SCAN's do, so it probably exaggerates differences between layers. The slab's free faces can set its gap. The melt's height is fixed by an assumed volume for each oxide, which the added thickness mostly repeats.", "note": "This is one small glass. Its step scatters from glass to glass by 0.6 to 1.2 V, depending on the layer, so only the mean of many is a prediction. A state's shares are as the DFT code divides it among the atoms, and another division would give other shares.", "zero_of_the_shifts": "The blank only adds HfO₂ to HfO₂, which should shift nothing, yet its vacuum step lies 0.21 ± 0.05 V from that of the stack with no layer, for an unknown cause. So the zero of these shifts is unsure by about that much, and those from the blank were mostly more negative than the measured ones.", "threshold_shift_of_all_cells_V": {"mean": -0.266, "standard_error": 0.083, "cells": 114, "mean_from_the_stack_with_no_layer": -0.044}, "r2SCAN": {"vacuum_step_hafnia_less_silica_eV": -1.599, "slab_gap_eV": 2.087, "highest_filled_state_shares": {"Si": 0.0, "O": 0.94, "Hf": 0.06, "Tc": 0.0, "Y": 0.0}, "lowest_empty_state_shares": {"Si": 0.0, "O": 0.49, "Hf": 0.01, "Tc": 0.48, "Y": 0.0}, "threshold_shift_V": 0.159, "largest_force_left_eV_per_angstrom": 0.108, "dopants": {"Tc": {"effective_coordination_number": 3.91, "oxygen_bond_angstrom": 1.709, "share_of_its_oxygens_on_Si": 0.12, "share_of_its_oxygens_on_Hf": 0.38}, "Y": {"effective_coordination_number": 5.19, "oxygen_bond_angstrom": 2.244, "share_of_its_oxygens_on_Si": 0.0, "share_of_its_oxygens_on_Hf": 0.91}}, "Si_O_Si_bridges": 45, "oxygens_on_one_Si": 6, "O_O_bonds": 0}, "structure_from_the_learned_potentials": {"cell_angstrom": [10.5, 10.5, 29.0], "elements": "Si Si Si O O Si O Si O O O O O Si O Si O Si O O O Si O O Si O O O O O Si Si Si O Si Si O Si O O O O Si O Si O O O O O Si Si O O O Si Si O O O Si O O Si O O O O O O O O O O Hf O Hf Hf Hf O O Hf O O O O O O Hf Hf O Hf Hf O O Hf Hf O O Hf Hf Hf O O O Hf O Hf O Hf Hf O O O O O Hf O O Hf O O O O O O O O O O Hf O O O O O Hf O O Hf O O O Hf Tc O O Y O O O O O Tc O Y O O", "tags": "01111111100001010101110111110010001100111110011111000000000100001001011121112222112112211221212212122121211122121112112211112121121122212122222111111111111111", "positions_angstrom": [[6.223, 4.49, 6.663], [6.56, 4.331, 9.757], [8.577, 2.37, 10.75], [0.992, 1.87, 14.651], [9.064, 6.855, 12.65], [1.595, 5.747, 10.927], [0.964, 4.984, 9.613], [10.011, 5.744, 13.338], [0.745, 5.625, 12.296], [4.187, 0.811, 6.012], [7.568, 8.087, 6.114], [6.368, 3.982, 8.191], [7.666, 4.291, 5.915], [5.893, 6.982, 13.901], [9.73, 7.758, 7.595], [5.997, 9.825, 12.439], [4.166, 2.169, 8.206], [8.322, 0.618, 13.339], [9.373, 4.705, 7.849], [3.736, 1.769, 15.161], [6.688, 0.497, 13.328], [3.356, 0.338, 11.643], [4.89, 8.663, 6.467], [9.513, 4.207, 13.521], [8.948, 8.294, 11.972], [7.362, 5.736, 9.805], [7.784, 7.981, 10.888], [6.569, 10.111, 10.906], [3.679, 10.112, 8.306], [10.27, 10.38, 7.323], [7.366, 10.488, 9.5], [9.988, 9.17, 8.336], [6.169, 7.696, 6.923], [6.127, 0.39, 8.488], [6.704, 7.196, 9.991], [4.63, 5.716, 11.396], [9.416, 6.224, 5.566], [9.2, 7.764, 6.06], [9.798, 3.251, 10.199], [3.074, 5.321, 11.396], [0.828, 9.326, 16.404], [10.305, 8.73, 11.219], [1.244, 8.754, 10.508], [8.571, 9.499, 9.014], [10.389, 3.931, 8.862], [5.206, 7.069, 10.649], [8.265, 1.306, 9.606], [7.28, 3.308, 10.768], [1.883, 7.303, 10.586], [8.753, 9.562, 12.994], [9.216, 4.729, 6.219], [3.746, 9.859, 6.686], [6.428, 7.874, 8.546], [5.076, 3.48, 6.057], [2.205, 9.547, 6.145], [0.645, 10.102, 5.989], [0.906, 2.618, 6.32], [0.977, 9.071, 8.957], [0.717, 1.18, 5.518], [5.146, 4.484, 10.492], [3.995, 2.358, 6.586], [5.842, 6.102, 6.625], [2.51, 2.918, 6.194], [4.596, 0.791, 8.969], [4.242, 1.025, 10.496], [0.59, 2.769, 7.94], [10.373, 3.712, 5.643], [2.18, 9.928, 11.085], [10.183, 8.895, 5.294], [7.207, 6.408, 14.619], [8.852, 1.604, 12.138], [5.215, 5.87, 12.901], [9.732, 4.562, 21.884], [7.634, 8.226, 19.351], [0.914, 4.753, 17.973], [2.41, 8.901, 18.991], [0.983, 0.427, 22.176], [6.232, 8.335, 23.273], [2.728, 3.088, 23.276], [6.232, 9.809, 21.884], [2.342, 3.763, 18.954], [9.496, 2.021, 19.53], [6.231, 1.836, 21.691], [2.631, 0.875, 17.92], [4.916, 2.68, 18.768], [4.48, 1.792, 23.649], [0.981, 1.797, 23.649], [4.465, 0.465, 20.044], [6.285, 1.445, 19.59], [9.731, 3.09, 23.276], [2.733, 9.812, 21.89], [9.54, 7.025, 19.553], [6.228, 3.087, 23.275], [8.228, 4.214, 16.129], [0.981, 7.045, 23.649], [9.734, 8.34, 23.278], [6.26, 6.775, 19.487], [2.732, 1.839, 21.69], [6.233, 8.353, 13.062], [4.481, 0.425, 22.175], [4.479, 5.673, 22.169], [8.253, 9.662, 18.073], [6.234, 7.085, 21.687], [4.704, 7.759, 18.371], [7.977, 1.792, 23.647], [0.976, 10.206, 18.357], [2.583, 6.159, 17.7], [3.027, 2.087, 19.468], [7.982, 7.042, 23.642], [0.98, 5.678, 22.173], [4.42, 6.248, 16.698], [0.977, 4.239, 23.702], [4.654, 4.439, 16.248], [4.476, 5.911, 20.095], [0.954, 0.953, 19.977], [4.48, 4.233, 23.697], [9.591, 3.14, 15.157], [7.646, 2.736, 18.871], [9.737, 1.841, 21.692], [2.732, 8.337, 23.276], [10.124, 6.31, 14.87], [2.651, 4.004, 14.043], [8.29, 8.352, 16.636], [8.068, 0.478, 20.093], [7.98, 4.234, 23.698], [6.373, 5.908, 17.641], [9.734, 9.812, 21.889], [7.963, 5.786, 20.071], [9.796, 6.164, 17.775], [6.23, 4.559, 21.884], [2.842, 7.026, 19.493], [10.062, 8.872, 18.978], [4.483, 7.04, 23.642], [2.73, 7.089, 21.689], [9.742, 7.091, 21.69], [4.388, 10.013, 12.548], [7.98, 5.674, 22.171], [10.213, 3.733, 19.159], [2.728, 4.561, 21.887], [7.981, 0.423, 22.176], [4.483, 9.482, 23.7], [7.98, 9.484, 23.701], [0.984, 9.487, 23.706], [8.548, 6.43, 16.066], [2.049, 8.816, 15.251], [4.866, 7.298, 15.111], [2.752, 1.618, 12.463], [6.386, 3.751, 17.265], [2.235, 7.138, 15.206], [1.656, 9.378, 13.717], [3.517, 9.518, 15.856], [0.968, 6.212, 19.927], [9.684, 0.746, 17.913], [2.556, 2.345, 14.121], [6.405, 0.107, 18.006], [4.298, 9.87, 17.983], [0.541, 3.766, 16.348], [8.79, 1.315, 14.712]]}, "structure_after_r2SCAN": {"cell_angstrom": [10.5, 10.5, 29.0], "elements": "Si Si Si O O Si O Si O O O O O Si O Si O Si O O O Si O O Si O O O O O Si Si Si O Si Si O Si O O O O Si O Si O O O O O Si Si O O O Si Si O O O Si O O Si O O O O O O O O O O Hf O Hf Hf Hf O O Hf O O O O O O Hf Hf O Hf Hf O O Hf Hf O O Hf Hf Hf O O O Hf O Hf O Hf Hf O O O O O Hf O O Hf O O O O O O O O O O Hf O O O O O Hf O O Hf O O O Hf Tc O O Y O O O O O Tc O Y O O", "tags": "01111111100001010101110111110010001100111110011111000000000100001001011121112222112112211221212212122121211122121112112211112121121122212122222111111111111111", "positions_angstrom": [[6.223, 4.49, 6.663], [6.554, 4.313, 9.756], [8.568, 2.362, 10.784], [0.711, 1.705, 14.276], [9.078, 6.845, 12.677], [1.579, 5.742, 10.907], [0.939, 4.995, 9.594], [9.988, 5.671, 13.298], [0.727, 5.581, 12.266], [4.187, 0.811, 6.012], [7.568, 8.087, 6.114], [6.368, 3.982, 8.191], [7.666, 4.291, 5.915], [5.865, 6.847, 13.923], [9.73, 7.758, 7.595], [5.942, 9.682, 12.407], [4.166, 2.169, 8.206], [8.209, 0.544, 13.312], [9.373, 4.705, 7.849], [3.311, 1.602, 15.316], [6.584, 0.402, 13.267], [3.355, 0.276, 11.625], [4.89, 8.663, 6.467], [9.426, 4.156, 13.427], [8.934, 8.25, 11.953], [7.347, 5.716, 9.789], [7.771, 7.923, 10.886], [6.508, 9.983, 10.873], [3.679, 10.112, 8.306], [10.27, 10.38, 7.323], [7.339, 10.445, 9.511], [9.988, 9.17, 8.336], [6.169, 7.696, 6.923], [6.127, 0.39, 8.488], [6.684, 7.168, 9.98], [4.598, 5.672, 11.374], [9.416, 6.224, 5.566], [9.2, 7.764, 6.06], [9.797, 3.21, 10.188], [3.047, 5.277, 11.347], [0.663, 8.83, 16.347], [10.27, 8.693, 11.183], [1.22, 8.745, 10.509], [8.571, 9.499, 9.014], [10.389, 3.931, 8.862], [5.191, 7.027, 10.642], [8.226, 1.258, 9.697], [7.286, 3.316, 10.779], [1.884, 7.304, 10.598], [8.697, 9.525, 12.948], [9.216, 4.729, 6.219], [3.746, 9.859, 6.686], [6.428, 7.874, 8.546], [5.076, 3.48, 6.057], [2.205, 9.547, 6.145], [0.645, 10.102, 5.989], [0.906, 2.618, 6.32], [0.977, 9.071, 8.957], [0.717, 1.18, 5.518], [5.136, 4.446, 10.482], [3.995, 2.358, 6.586], [5.842, 6.102, 6.625], [2.51, 2.918, 6.194], [4.596, 0.791, 8.969], [4.237, 0.993, 10.499], [0.59, 2.769, 7.94], [10.373, 3.712, 5.643], [2.092, 9.954, 11.126], [10.183, 8.895, 5.294], [7.203, 6.193, 14.505], [8.787, 1.612, 12.203], [5.124, 5.807, 12.896], [9.503, 4.084, 21.845], [7.42, 7.751, 19.334], [0.712, 4.304, 17.962], [2.186, 8.418, 18.922], [0.754, -0.051, 22.138], [6.003, 7.858, 23.235], [2.499, 2.611, 23.237], [6.003, 9.331, 21.846], [2.074, 3.257, 18.97], [9.274, 1.556, 19.486], [6.002, 1.359, 21.652], [2.403, 0.39, 17.873], [4.678, 2.217, 18.69], [4.251, 1.314, 23.61], [0.752, 1.319, 23.61], [4.244, -0.009, 19.995], [6.047, 1.013, 19.527], [9.502, 2.613, 23.238], [2.504, 9.334, 21.852], [9.31, 6.558, 19.526], [5.999, 2.61, 23.237], [8.073, 3.976, 16.034], [0.753, 6.567, 23.611], [9.506, 7.862, 23.239], [6.032, 6.31, 19.457], [2.503, 1.362, 21.652], [6.189, 8.247, 13.116], [4.252, -0.052, 22.137], [4.25, 5.196, 22.131], [8.026, 9.231, 18.104], [6.006, 6.608, 21.648], [4.472, 7.306, 18.351], [7.748, 1.315, 23.609], [0.752, 9.729, 18.328], [2.417, 5.618, 17.711], [2.802, 1.596, 19.425], [7.753, 6.565, 23.604], [0.752, 5.201, 22.135], [4.226, 5.842, 16.614], [0.748, 3.762, 23.664], [4.544, 4.073, 16.073], [4.256, 5.441, 20.072], [0.735, 0.469, 19.941], [4.251, 3.756, 23.658], [9.448, 2.976, 15.004], [7.426, 2.267, 18.788], [9.508, 1.364, 21.654], [2.503, 7.86, 23.237], [10.135, 6.157, 14.86], [2.44, 3.893, 14.076], [8.11, 7.976, 16.629], [7.83, 0.024, 20.052], [7.751, 3.757, 23.66], [6.113, 5.434, 17.643], [9.505, 9.334, 21.851], [7.736, 5.314, 20.03], [9.627, 5.747, 17.735], [6.002, 4.081, 21.845], [2.632, 6.551, 19.458], [9.843, 8.41, 18.968], [4.254, 6.563, 23.604], [2.501, 6.611, 21.65], [9.513, 6.613, 21.651], [4.328, 9.837, 12.474], [7.751, 5.196, 22.133], [9.958, 3.267, 19.078], [2.499, 4.084, 21.849], [7.752, -0.054, 22.138], [4.255, 9.004, 23.662], [7.751, 9.006, 23.663], [0.755, 9.01, 23.667], [8.494, 6.129, 15.99], [1.91, 8.333, 15.218], [4.912, 7.072, 15.214], [2.857, 1.566, 12.509], [6.235, 3.337, 17.147], [2.35, 6.694, 15.378], [1.479, 8.693, 13.635], [3.294, 9.235, 15.709], [0.747, 5.729, 19.89], [9.472, 0.274, 17.889], [2.341, 2.232, 14.107], [6.17, -0.354, 17.982], [4.08, 9.409, 17.928], [0.395, 3.391, 16.265], [8.595, 1.17, 14.74]]}, "run_times": ["melt and quench of 2 cells with the learned potential PET-MAD, 64 runs (158 atoms): 2,080 to 5,128 s each on 4 vCPUs (AMD EPYC, Intel Xeon).", "r²SCAN relaxation, 128 runs (158 atoms): 125 to 677 s each on 16 vCPUs (AMD EPYC, Intel Xeon).", "HSE06 single point, 3 runs (158 atoms): 720 to 1,061 s each on 16 vCPUs (AMD EPYC)."]}